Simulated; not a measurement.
{"formula": "C30H28N2NiS4", "space_group": "P-1", "property": "band gap under pressure", "method": {"name": "r²SCAN+rVV10, from cells of slightly less and more volume with the shape and atoms relaxed, at 0 K", "program": "dft", "known_error": "In our tests of r²SCAN on nine mostly stiff crystals without moments, the gap's dE/d ln V was on average 1.0 eV from the measured one and its dE/dP 7 meV per GPa, though a soft crystal's error per GPa can be many times that."}, "notes": ["Its molecules, chains or layers are only weakly bound to one another, so the modulus, and any slope per GPa, is rough."], "caution": "Some of these results are doubtful; see the notes after them.", "values": {"gap_slope_with_pressure_meV_per_GPa": -2.1, "gap_slope_with_log_volume_eV": 0.02, "least_direct_gap_slope_with_log_volume_eV": 0.01, "hydrostatic_bulk_modulus_GPa": 11.4}, "structure": {"cell": {"a": 6.312, "b": 10.319, "c": 10.895, "alpha": 75.21, "beta": 83.5, "gamma": 72.55}, "sites": [["N", "2i", 0.4144, 0.125, 0.1665], ["H", "2i", 0.0519, 0.0917, 0.398], ["H", "2i", 0.0388, 0.3901, 0.6123], ["H", "2i", 0.1471, 0.7569, 0.4568], ["H", "2i", 0.1368, 0.6423, 0.1824], ["H", "2i", 0.1682, 0.4282, 0.1101], ["H", "2i", 0.1332, 0.7089, 0.8287], ["H", "2i", 0.1644, 0.4962, 0.7535], ["H", "2i", 0.2841, 0.8439, 0.9125], ["H", "2i", 0.3438, 0.9578, 0.699], ["H", "2i", 0.3669, 0.779, 0.5948], ["H", "2i", 0.4322, 0.3777, 0.5441], ["H", "2i", 0.4684, 0.6806, 0.2507], ["H", "2i", 0.4444, 0.9579, 0.3241], ["H", "2i", 0.4842, 0.2476, -0.0067], ["Ni", "1a", 0, 0, 0], ["C", "2i", 0.0232, 0.2397, 0.5114], ["C", "2i", 0.1353, 0.1539, 0.4307], ["C", "2i", 0.1289, 0.3208, 0.5521], ["C", "2i", 0.2746, 0.0853, 0.1124], ["C", "2i", 0.2957, 0.5637, 0.1832], ["C", "2i", 0.3136, 0.4443, 0.1416], ["C", "2i", 0.2934, 0.6319, 0.825], ["C", "2i", 0.3112, 0.5127, 0.7827], ["C", "2i", 0.3556, 0.1475, 0.391], ["C", "2i", 0.3491, 0.3138, 0.5139], ["C", "2i", 0.4831, 0.5852, 0.2215], ["C", "2i", 0.4619, 0.226, 0.4354], ["C", "2i", 0.4768, 0.0598, 0.2992], ["C", "2i", 0.4593, 0.7822, 0.9099], ["C", "2i", 0.5192, 0.3455, 0.1378], ["S", "2i", 0.137, 0.9636, 0.1862], ["S", "2i", 0.2018, 0.1465, 0.9563]], "relaxed_in": "r²SCAN+rVV10", "starting_structure": "a measured one from the Crystallography Open Database"}, "ground_state": {"method": "r²SCAN+rVV10", "program": "dft", "energy_above_hull_meV_per_atom": 166, "band_gap_eV": 1.92, "magnetic_order": "none"}, "notes_on_the_results": {"notes": ["With 2% less and more volume (steps of 0.02 in ln V), and the shape and atoms relaxed, the pressure changes by +0.25 and −0.21 GPa, which is a bulk modulus of 11.4 GPa. Each 1% of volume changes a by 0.42%, b by 0.19% and c by 0.24%, and the angles too.", "The r²SCAN+rVV10 gap changes by 0 meV when squeezed and by +1 meV when stretched, so dE/d ln V is 0.02 eV and dE/dP is −2.1 meV per GPa.", "The gap stays direct, so the least direct gap has nearly the same slope.", "A slope of under 1 eV in the volume is within the method's error, so even its sign is unsure.", "The remaining notes are on the crystal's structure and ground state.", "Its volume ends 8% smaller than in the measured structure from which it began. The calculation leaves out thermal and zero-point expansion.", "In our tests on crystals of molecules, so narrow a gap in r²SCAN+rVV10 was typically 40 to 50% narrower than HSE06's."]}, "run_times": {"this_property": ["r²SCAN+rVV10 relaxation in a fixed cell, 11 runs (65 atoms, 72 k-points): from 47 s (1 step) to 4.4 min (9 steps) on 16 vCPUs (Intel Xeon), summing to 27 min.", "r²SCAN+rVV10 single point with band energies, 3 runs (65 atoms, 16 k-points, bands at 50 k-points): 15 to 27 s each on 16 vCPUs, summing to 68 s.", "Together these used 7.4 vCPU-hours."]}}